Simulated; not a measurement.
{"step": "PFO* → PO* + F*", "face": "Rh(111)", "about": "Part of a network of reactions for the thermal atomic layer deposition of Rh on itself. The slab was cut from the crystal at rev-vdW-DF2's lattice (a = 3.811 Å), and is 6.6 Å thick, with its lowest 50% of atoms held. In rev-vdW-DF2's tests of this slab with Cl, CO and an adatom, a finer k-mesh than the energies' moved an energy of adsorption by up to 0.01 eV (0.6%), a wider cell (where the site was the same) by 0.04 eV (2.1%), and more held layers by 0.06 eV (3.0%), where the percentages are of those energies' mean size. The clean slab has no moment in rev-vdW-DF2, but r²SCAN+rVV10 has a magnetic state that is 3 meV an atom lower, which isn't used.", "method": "Plane-wave PAW DFT in our DFT code. rev-vdW-DF2 made the structures and vibrations, from starts that learned potentials proposed, and r²SCAN+rVV10, optB88-vdW and RPBE are single points on those structures. optB88-vdW is close kin to rev-vdW-DF2, so their agreement shows little, and RPBE has no dispersion, so it binds large fragments too weakly. A star marks what is adsorbed. Each fragment is alone in its cell on a clean face, where a film that grows is crowded and rough. Energies are electronic, with no zero-point energy unless they say so. The slab is Rh64, with its lowest 32 atoms held, in a cell of 1.01 nm² by 22.5 Å, with a dipole correction. Its k-mesh is 2×2 shifted for structures and 3×3 shifted for energies, which are extrapolated from a Gaussian smearing of 0.2 eV. Each energy had a search for lower electronic states. rev-vdW-DF2's also tested for a magnet, and the other methods have spin only where it found one. Wavenumbers are with the slab held still, so by the reduced mass the stretch of a bond to one of its atoms is too low, by up to about half where that atom is much the lighter. Reactants and products are each at their lowest found, and apart, from runs that aren't among those timed here. Atoms count as bonded within 1.22 times the sum of their covalent radii plus 0.1 Å, and hollows of different stacking aren't told apart.", "search": "The learned potential PET-MAD began 18 scans and 40 guesses with the bonds half made, and refined the lowest, which it also tried at 24 other places. Another learned potential climbed from 32 copies of the lowest tops. DFT tried 1 of the lowest paths, and a lower one may exist. Moves between sites and conformers are taken to be faster than the step. One calculator jumped between all these structures, which is the likely cause of any warning on its trajectory's energy.", "known_errors": ["Against 15 barriers of small molecules on Ru, Rh, Ir and NiAl, derived from measurements (three are those of functionals that match molecular beams, one of them RPBE), the mean absolute error was 0.41 eV (46% of the mean size) in rev-vdW-DF2, 0.50 (55%) in r²SCAN+rVV10, 0.35 (39%) in optB88-vdW and 0.16 (18%) in RPBE. On average rev-vdW-DF2 put the 7 from the gas 0.56 eV (77%) too low, the 5 splittings on the surface 0.29 eV (31%) too low and the 3 recombinations 0.28 eV (22%) too high. In rev-vdW-DF2, 29 differences between them of over 0.2 eV (0.87 on average) were 58% off, and 86% had the right sign. So rev-vdW-DF2 missed our pass mark (0.2 eV and 25%, with differences under 50% off and 85% right in sign). RPBE met it. Trends between faces are barely tested. No measured case had a halogen, a precursor or a large ligand, or was on Mo or a silicide.", "A random 162 steps were searched again on PET-MAD alone, about three times as hard and from another seed. In rev-vdW-DF2 its top was over 0.1 eV lower (about 14% of a typical barrier) in 24, and that much higher in 11. Only 10 of the lower ones were converged saddles that lead to the products, and those were at most 0.5 eV lower.", "As a test of the program alone, VASP made r²SCAN+rVV10 single points on the same structures for 1099 steps of smaller fragments without spin. Its barriers differed from our DFT code's by a mean 0.004 eV (0.6% of their mean size), and by at most 0.03."], "outcome": "The top is a saddle that was converged on DFT's forces, with a negative curvature along its mode. DFT relaxations from its two sides gave the structures before and after it. Those could stop at 0.05 eV/Å, so either may be a shelf and no true minimum.", "top_above_the_reactants_eV": {"rev-vdW-DF2": 0.88, "r²SCAN+rVV10": 0.98, "optB88-vdW": 0.84, "RPBE": 0.83, "range": "0.15 eV, 17% of their mean size (0.14 eV without RPBE)"}, "reaction_energy_eV": {"rev-vdW-DF2": 0.38, "r²SCAN+rVV10": 0.32, "optB88-vdW": 0.37, "RPBE": 0.37, "range": "0.06 eV, 17% of their mean size (0.06 eV without RPBE)", "signs": "agree"}, "rates": {"about": "By transition-state theory, at kT/h over the highest in free energy of the top and the two sides, with no tunnelling, diffusion or count of equivalent paths. Where two fragments meet, a constant is per site, and is to be multiplied by both coverages. The adsorbate's atoms vibrate harmonically on a rigid slab, with imaginary modes and those under 50 cm⁻¹ raised to that, which understates the entropy of what is loosely bound.", "°C": [200, 300, 400], "forward": {"rev-vdW-DF2_zero_point_change_to_the_top_eV": -0.04, "rev-vdW-DF2_prefactor_over_the_top_at_300_°C_per_s": "1.7e+13", "log10_rate_constant_per_s": {"rev-vdW-DF2": [4.3, 5.9, 7.0], "r²SCAN+rVV10": [3.2, 5.0, 6.2], "optB88-vdW": [4.6, 6.2, 7.3], "RPBE": [4.7, 6.3, 7.3], "range": [1.5, 1.3, 1.1], "range_without_RPBE": [1.4, 1.2, 1.1]}}, "backward": {"rev-vdW-DF2_zero_point_change_to_the_top_eV": -0.01, "rev-vdW-DF2_prefactor_over_the_top_at_300_°C_per_s": "4.5e+12", "log10_rate_constant_per_s": {"rev-vdW-DF2": [7.4, 8.4, 9.0], "r²SCAN+rVV10": [5.6, 6.9, 7.7], "optB88-vdW": [7.6, 8.5, 9.1], "RPBE": [7.7, 8.6, 9.2], "range": [2.1, 1.7, 1.5], "range_without_RPBE": [2.0, 1.6, 1.4]}}}, "in_rev-vdW-DF2": {"apart": {"PFO*": "O to 1 Rh; P to 3 Rh", "F*": "F to 3 Rh", "PO*": "P to 3 Rh"}, "along_the_path": {"before": {"eV_against_the_top_on_the_structures_mesh": -0.87, "parting_P2–F3_Å": 1.59, "bonded": "O to 1 Rh; P to 3 Rh"}, "top": {"eV_against_the_top_on_the_structures_mesh": 0.0, "parting_P2–F3_Å": 2.22, "bonded": "P to 3 Rh; F to 1 Rh"}, "after": {"eV_against_the_top_on_the_structures_mesh": -0.3, "parting_P2–F3_Å": 3.45, "bonded": "P to 3 Rh; F to 1 Rh"}}, "at_the_top": {"bonds_to_the_slab_Å": {"P2–Rh(s)": [2.23, 2.23, 2.57], "F3–Rh(s)": [2.06]}, "own_bonds_Å": {"O1–P2": 1.48, "P2–F3": 2.22}, "bader_charge_e": -0.36, "bader_charges_e": {"O1": -1.27, "P2": 1.51, "F3": -0.61}, "work_function_eV": {"clean": 5.43, "with_it": 6.34}, "d_band_centre_of_the_bonded_atoms_when_clean_eV": -1.77, "largest_move_of_a_slab_atom_Å": 0.09, "wavenumbers_cm-1": "216i 84 107 126 187 264 293 395 1220", "structure_Å": "O1 0.00 0.00 3.14; P2 0.37 0.21 1.72; F3 2.26 1.32 2.06; Rh(s) -1.35 -0.77 0.08; Rh(s) 1.41 -0.82 0.05; Rh(s) -0.02 1.63 0.05; Rh(s) 2.73 1.58 0.07"}}, "run_times": ["a search for a fragment's poses with the learned potential PET-MAD (67 atoms): 473 s on 16 vCPUs (AMD EPYC).", "a search for a step's saddles with the learned potential PET-MAD (67 atoms): 781 s on 16 vCPUs (AMD EPYC).", "rev-vdW-DF2 search for a saddle and its ends in our DFT code, with the learned potential PET-MAD choosing the steps (67 atoms): 570 s on 16 vCPUs (AMD EPYC).", "rev-vdW-DF2 relaxation of a slab in our DFT code (64 atoms): 27 s on 16 vCPUs (AMD EPYC).", "rev-vdW-DF2 single point on a slab in our DFT code, with a search for lower electronic states, 3 runs (64 to 67 atoms): 21 to 350 s each on 16 vCPUs (AMD EPYC).", "r²SCAN+rVV10 single point on a slab in our DFT code, with a search for lower electronic states, 2 runs (64 to 67 atoms): 103 to 220 s each on 16 vCPUs (AMD EPYC).", "optB88-vdW single point on a slab in our DFT code, with a search for lower electronic states, 2 runs (64 to 67 atoms): 43 to 74 s each on 16 vCPUs (AMD EPYC).", "RPBE single point on a slab in our DFT code, with a search for lower electronic states, 2 runs (64 to 67 atoms): 26 to 59 s each on 16 vCPUs (AMD EPYC).", "searches for saddles and their ends with a learned potential, and not DFT (67 atoms): 7 s on one shared H100.", "rev-vdW-DF2 force constants of an adsorbate by finite differences in our DFT code (67 atoms): 330 s on 16 vCPUs (AMD EPYC)."]}